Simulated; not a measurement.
{"formula": "CaYbCu2Sb2", "space_group": "P-3m1", "property": "band gap", "method": {"name": "HSE06, without phonons or spin–orbit coupling, but for the values that name the coupling", "program": "dft", "known_error": "In our tests HSE06 closed several narrow gaps, of up to 0.3 eV, and an optical one of 0.75 eV. A zero can also be false where the real crystal has a lower symmetry."}, "notes": ["The remaining notes are on the crystal's structure and ground state.", "r²SCAN binds trivalent Yb too weakly, by about 0.6 eV for each Yb atom beyond its usual error, and divalent YbCl₂ by 0.4, in our tests against measurement."], "caution": "The crystal's structure or ground state is in some doubt; see the notes after the results.", "values": {"band_gap_eV": 0.0, "band_gap_with_spin_orbit_eV": 0.0}, "structure": {"cell": {"a": 4.422, "c": 8.103}, "sites": [["Ca", "1a", 0, 0, 0], ["Yb", "1b", 0, 0, 0.5], ["Cu", "2d", "1/3", "2/3", 0.2674], ["Sb", "2d", "1/3", "2/3", 0.7461]], "relaxed_in": "r²SCAN", "starting_structure": "a calculated one from the Open Quantum Materials Database"}, "ground_state": {"method": "r²SCAN", "program": "dft", "energy_above_hull_meV_per_atom": 0, "band_gap_eV": 0.0, "band_gap_with_spin_orbit_eV": 0.0, "magnetic_order": "none"}, "notes_on_the_results": {"notes": ["The bands touch, cross or nearly do, so any gap is under 0.05 eV.", "The band edges aren't followed once the gap has closed, so how far the bands overlap or have crossed is unknown.", "When HSE06 is made self-consistent with spin–orbit coupling, any gap is still under 0.05 eV.", "The remaining notes are on the crystal's structure and ground state.", "r²SCAN puts ytterbium's filled 4f states too high, which often closes a gap. In that functional the crystal's electrons nearly fill whole bands, so the real one may well be a semiconductor.", "Spin–orbit coupling takes the ground state's density of states at the Fermi level from 0.22 to 0.98 per eV per atom. So large a change may come from a sharp peak, and is then unreliable."]}, "run_times": {"this_property": ["HSE06 single point with band energies (6 atoms, 144 k-points, bands at 1 k-point): 23 s on 16 vCPUs (AMD EPYC).", "HSE06+SOC single point (6 atoms, 144 k-points): 2.5 min on 16 vCPUs (AMD EPYC).", "Together these used 46 vCPU-minutes."]}}